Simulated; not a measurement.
{"formula": "Y4Ni2Zn5", "space_group": "P2/m", "property": "electric field gradients and quadrupole couplings", "method": {"name": "r²SCAN", "program": "our DFT code", "known_error": "In our tests on 74 crystals, 83 quadrupole couplings of various elements lay typically 10% from the measured ones, and within 25% four times in five, though small ones can be far off."}, "notes": ["The gradients are for atoms at rest. Vzz is the tensor's principal value of largest size. A coupling is the size of eQVzz/h, for the isotope's tabulated quadrupole moment Q (Stone, IAEA, INDC(NDS)-0833, 2021). A site's number counts its element's sites in the structure's order.", "The gradient at Ni is less sure than the known error says. In our repeats of gradients over 0.3 × 10²¹ V/m² that passed our other checks, our DFT code's and VASP's sizes differed by over a quarter at 17 of 48 sites of Ni and 12 of 44 of Ir, against 4% of all others."], "caution": "Some of these results are doubtful; see the notes after them.", "values": {"sites": {"Y1": {"Vzz_1e21_V_per_m2": 1.79, "asymmetry": 0.6}, "Y2": {"Vzz_1e21_V_per_m2": 5.24, "asymmetry": 0.6}, "Ni": {"Vzz_1e21_V_per_m2": 6.69, "asymmetry": 0.2, "isotope": "61Ni", "quadrupole_coupling_size_MHz": 26.2, "highest_NQR_line_MHz": 13.2}, "Zn1": {"Vzz_1e21_V_per_m2": 8.84, "asymmetry": 0.58, "Vzz_axis": "along b", "isotope": "67Zn", "quadrupole_coupling_size_MHz": 26.1, "highest_NQR_line_MHz": 7.4}, "Zn2": {"Vzz_1e21_V_per_m2": 5.01, "asymmetry": 0.93, "Vzz_axis": "along b", "isotope": "67Zn", "quadrupole_coupling_size_MHz": 14.8, "highest_NQR_line_MHz": 3.96}, "Zn3": {"Vzz_1e21_V_per_m2": 4.75, "asymmetry": 0.92, "Vzz_axis": "along b", "isotope": "67Zn", "quadrupole_coupling_size_MHz": 14.0, "highest_NQR_line_MHz": 3.75}}}, "structure": {"cell": {"a": 6.911, "b": 3.587, "c": 8.884, "beta": 93.76}, "sites": [["Y", "2m", 0.253, 0, 0.556], ["Y", "2m", 0.3322, 0, 0.1392], ["Ni", "2n", 0.4378, 0.5, 0.3634], ["Zn", "1b", 0, 0.5, 0], ["Zn", "2n", 0.062, 0.5, 0.299], ["Zn", "2n", 0.2975, 0.5, 0.8396]], "relaxed_in": "r²SCAN", "starting_structure": "a guess, made by putting other elements into a known structure and scaling its cell"}, "ground_state": {"method": "r²SCAN", "program": "our DFT code", "energy_above_hull_meV_per_atom": 103, "magnetic_order": "none"}, "notes_on_the_results": {"notes": ["At Y1, Y2 and Ni, a coarser mesh of k-points may change the gradient by up to a quarter, or by 0.04 × 10²¹ V/m² where it is small.", "Where the asymmetry is near 1, Vzz's sign and axis say little."]}, "run_times": {"this_property": ["Our DFT code, r²SCAN single point with electric field gradients, 2 runs (11 atoms): 20 s (392 k-points) and 34 s (810 k-points) on 16 vCPUs (AMD EPYC)."]}}